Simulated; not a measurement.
{"formula": "BaTm2ZnO5", "space_group": "Pnma", "property": "lattice thermal conductivity", "of": {"temperature_K": 600}, "method": {"name": "the phonons' Boltzmann equation with three-phonon, four-phonon and isotope scattering, and wave-like tunnelling between branches, on forces from r²SCAN", "program": "Our DFT code, phono3py 4.13 and FourPhonon 1.3, with our own scripts for the force constants", "known_error": "In our test of r²SCAN near 300 K on 7 crystals with such strongly damped phonons, it was typically a factor of 1.4 from the measured value, and mostly too low."}, "notes": ["The conductivity is a mean over directions, for the perfect lattice as it is at 0 K, whether or not that survives to this temperature.", "The force constants were fitted to the forces in 40 randomly displaced supercells, with Born charges found by perturbation theory in our DFT code with r²SCAN.", "The strongest bonds set the cubic forces' share, which says little of a loosely held atom.", "The carriers' medians are weighted by the heat that each mode carries, and that of the free path needn't be the product of the other two. These medians follow whichever modes still carry the heat, so more scattering can raise them.", "Branches are counted from the lowest at each wavevector.", "The phonons' mesh has 147 wavevectors, and a listed mode's share of the heat is that of all its equivalent wavevectors together. The modes nearest Γ also stand for the longer waves that the mesh misses, so their shares, and those of the lowest frequencies, depend on the mesh.", "Tunnelling between branches is in the conductivity, and is left out of the shares of the heat and of the medians.", "The 4f levels of Tm, which scatter phonons and hold heat in a real crystal, are left out.", "An element's sites are numbered in the order in which the structure lists them.", "Wavevectors q are in the reciprocal axes of the conventional cell.", "Our tests of these vibrations against measurement had no crystal with a partly filled 4f shell in the core.", "The remaining notes are on the crystal's structure and ground state.", "Tm is calculated as trivalent, with its 4f electrons held in the core, so their moment and levels are left out. Its PAW file is pslibrary's, regenerated with an added f projector that was set by agreement with VASP.", "Tm's empty 4f level may really lie below the conduction band, and narrow the gap.", "The gap in r²SCAN is usually too narrow, unless a real 4f level lies inside it."], "caution": "Some of these results are doubtful; see the notes after them.", "structure": {"cell": {"a": 12.168, "b": 5.64, "c": 6.968}, "sites": [["Ba", "4c", 0.1008, 0.25, 0.0781], ["Tm", "4c", 0.2079, 0.25, 0.6213], ["Tm", "4c", 0.4256, 0.25, 0.9012], ["Zn", "4c", 0.349, 0.25, 0.3092], ["O", "4c", 0.3979, 0.25, 0.5787], ["O", "8d", 0.0659, 0.5006, 0.6639], ["O", "8d", 0.2246, 0.5004, 0.3617]], "relaxed_in": "r²SCAN", "starting_structure": "a measured one from the Crystallography Open Database"}, "values": {"conductivity_W_per_m_K": 2.5, "conductivity_by_axis_W_per_m_K": {"a": 2.4, "b": 2.9, "c": 2.3}, "isotopically_pure_conductivity_W_per_m_K": 2.5, "conductivity_in_100_nm_grains_W_per_m_K": 2.1, "conductivity_by_axis_within_one_100_nm_grain_W_per_m_K": {"a": 2.0, "b": 2.5, "c": 1.8}, "frequency_below_which_heat_is_carried_in_100_nm_grains_cm-1": {"50%": 58, "90%": 221}, "percent_of_heat_by_the_lowest_three_branches_in_100_nm_grains": 55, "lattice_thermal_diffusivity_mm2_per_s": 0.85, "isochoric_heat_capacity_MJ_per_m3_K": 2.97, "heat_carriers": {"median_free_path_nm": 22, "median_speed_km_per_s": 2.8, "median_lifetime_ps": 6.7, "percent_of_heat_capacity_that_carries_half_the_heat": 0.45}, "frequency_below_which_heat_is_carried_cm-1": {"50%": 51, "90%": 172}, "percent_of_heat_by_frequency_cm-1": {"0 to 50": 44, "50 to 100": 37, "100 to 150": 7, "150 to 200": 3, "200 to 250": 2, "250 to 300": 1, "300 to 350": 2, "over 350": 4}, "percent_of_heat_by_branch": {"1": 18, "2": 27, "3": 15, "4": 7, "5": 9, "6": 1, "7 to 108": 22}, "modes_that_carry_the_most_heat": [{"branch": 3, "at": "q = (0, 1/7, 0)", "equivalent_wavevectors": 2, "frequency_cm-1": 51, "speed_km_per_s": 5.7, "lifetime_ps": 11, "percent_of_heat": 4.4}, {"branch": 3, "at": "q = (0, 0, 1/7)", "equivalent_wavevectors": 2, "frequency_cm-1": 35, "speed_km_per_s": 5.1, "lifetime_ps": 19, "percent_of_heat": 4.4}, {"branch": 5, "at": "q = (1/3, 0, 1/7)", "equivalent_wavevectors": 4, "frequency_cm-1": 63, "speed_km_per_s": 4.8, "lifetime_ps": 7.5, "percent_of_heat": 3.8}, {"branch": 2, "at": "q = (1/3, 1/7, 1/7)", "equivalent_wavevectors": 8, "frequency_cm-1": 47, "speed_km_per_s": 3.1, "lifetime_ps": 9.5, "percent_of_heat": 3.5}, {"branch": 2, "at": "q = (0, 0, 1/7)", "equivalent_wavevectors": 2, "frequency_cm-1": 23, "speed_km_per_s": 3.3, "lifetime_ps": 34, "percent_of_heat": 3.4}, {"branch": 3, "at": "q = (0, 1/7, 1/7)", "equivalent_wavevectors": 4, "frequency_cm-1": 57, "speed_km_per_s": 5.0, "lifetime_ps": 6.8, "percent_of_heat": 3.4}, {"branch": 2, "at": "q = (1/3, 0, 0)", "equivalent_wavevectors": 2, "frequency_cm-1": 30, "speed_km_per_s": 3.1, "lifetime_ps": 23, "percent_of_heat": 3.3}, {"branch": 4, "at": "q = (1/3, 0, 0)", "equivalent_wavevectors": 2, "frequency_cm-1": 49, "speed_km_per_s": 4.6, "lifetime_ps": 10, "percent_of_heat": 3.2}], "heat_capacity_weighted_anharmonic_linewidth_percent_of_frequency": 6.2, "cubic_forces_at_classical_thermal_displacements_percent_of_harmonic": 20, "four_phonon_percent_of_heat_carrying_phonons_scattering": 10, "tunnelling_percent_of_conductivity": 28}, "ground_state": {"method": "r²SCAN", "program": "our DFT code", "energy_above_hull_meV_per_atom": 3, "magnetic_order_without_4f_moments": "none"}, "notes_on_the_results": {"notes": ["The conductivity would be 8% higher without four-phonon scattering, and unchanged in the relaxation-time approximation.", "Our own correction for the longest sound waves, which phono3py's mesh samples poorly, gives 14% of the conductivity.", "The grains' walls are taken to scatter every phonon. The conductivity in grains includes 0.71 W/(m K) of tunnelling, which was calculated again with the walls' scattering added to the modes' widths. The values by axis within one grain include tunnelling.", "Tunnelling isn't calculated again for the mean values without four-phonon scattering and with one isotope of each element, but is held at 0.71 W/(m K).", "By the fitted force constants, the lowest optical mode at Γ is 55 cm⁻¹, moving the atoms mostly along b, with 54% of its kinetic energy on Tm (46% on Tm1), 21% on Ba and 16% on O (11% on O3); and the lowest mode of the waves that double the cell, at q = (1/2, 0, 0), is 31 cm⁻¹, moving the atoms mostly along b, with 56% of its kinetic energy on Tm (30% on Tm1 and 26% on Tm2), 21% on Ba, 13% on O and 10% on Zn. Under 40 cm⁻¹ the fit can be off by tens of cm⁻¹, and can hide a weak instability. A mode can be low because its atoms are heavy, so these shares needn't show which atom is held most loosely.", "At 600 K its phonons are strongly damped. Heat then also shifts their frequencies, which is left out, and can change the value by a third or more.", "A separate calculation of its harmonic spectrum, by frozen waves, found no imaginary mode at its own wavevectors."]}, "run_times": {"this_property": ["Drawing of randomly displaced supercells: 3 s on 4 vCPUs (Intel Xeon).", "Our DFT code, r²SCAN single point, 44 runs: from 10 s (108 atoms, 2 k-points) to 78 s (180 atoms, 6 k-points) on 16 vCPUs (AMD EPYC), summing to 18 min.", "Our DFT code, r²SCAN DFPT permittivity and Born charges with their ground state (36 atoms, 24 k-points, 96-point k-mesh for the field's response in a reduced basis): 6.2 min on 16 vCPUs (AMD EPYC).", "phono3py and FourPhonon, phonon Boltzmann transport with three-phonon scattering and randomly sampled four-phonon processes, after a fit of force constants to given forces (36 atoms, 147 three-phonon q-points): 6.0 min on 16 vCPUs (AMD EPYC).", "Together these used 8.1 vCPU-hours."]}}